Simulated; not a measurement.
{"formula": "Ba2PtZn2", "space_group": "C2/m", "property": "optical response and colour of a metal", "method": {"name": "r²SCAN", "program": "dft", "known_error": "In our tests on 21 metals, its reflectance near 633 nm missed the measured one by 4 percentage points in the median, but by 19 to 28 in copper, TiN and AuAl₂, and in an earlier test by 38 in VN."}, "notes": ["The spectrum is that of independent particles, without local fields or spin–orbit coupling. The free electrons' damping isn't calculated, but taken as 0.1 eV. The transitions between bands are smeared by 0.1 eV, and their lifetimes, which would smooth peaks and dips, are left out.", "A reflectance is a flat surface's at normal incidence, and the colour is that of its mirror reflection in daylight. They and ε are means over polarisations. The film is free-standing and has that mean ε, and the sunlight is AM1.5G. The sphere is far smaller than the wavelength, and a value for a range is a mean over photon energy. The dip is the lowest clear local minimum from 390 to 750 nm, and its place is only rough.", "The lowest plasmon is taken as the first energy at which ε₁ rises through zero with an ε₂ under 2, or under 5 if that zero is sharp. The strongest peak of energy loss can lie far higher. Over 8 eV ε₁ often grazes zero, so the plasmon can be many eV wide, and another zero could have counted. Its energy hasn't been tested against measurement."], "values": {"unscreened_plasma_energy_of_free_electrons_eV": 2.79, "least_unscreened_plasma_energy_over_polarisations_eV": 2.48, "polarisation_of_plasmon_and_onset": "in the direction in which the crystal conducts best", "lowest_plasmon_eV": 8.64, "interband_onset_eV": null, "reflectance_percent": {"450 nm": 39, "550 nm": 51, "633 nm": 58, "650 nm": 58}, "permittivity_at_633_nm": {"ε1": -6.6, "ε2": 12}, "dip_in_reflectance": {"wavelength_nm": 400, "reflectance_percent": 36}, "interband_ε2": {"0.5 eV": 63, "0.75 eV": 46, "1 eV": 31, "1.25 eV": 22, "1.5 eV": 18, "2 eV": 11, "3 eV": 6.2, "5 eV": 3.1}, "plasmonic_quality_−ε1/ε2_at_633_nm": 0.57, "colour_CIELAB": {"L*": 77, "a*": -1, "b*": 12, "C*": 12}, "sunlight_absorbed_by_an_opaque_piece_percent": 42, "daylight_through_a_10_nm_film_percent": 42, "width_of_hyperbolic_range_eV": 0.0, "absorption_of_a_small_sphere_in_water_um2_per_um3": {"400 to 700 nm": 30, "700 to 1350 nm": 7.5}, "mean_interband_ε2_from_800_to_2500_nm": 34}, "structure": {"cell": {"a": 12.122, "b": 4.372, "c": 12.293, "beta": 113.5}, "sites": [["Ba", "4i", 0.0881, 0, 0.3872], ["Ba", "4i", 0.2982, 0, 0.867], ["Pt", "4i", 0.4277, 0, 0.1834], ["Zn", "4i", 0.0359, 0, 0.9088], ["Zn", "4i", 0.3722, 0, 0.3641]], "relaxed_in": "r²SCAN", "starting_structure": "a calculated one from the Alexandria database"}, "ground_state": {"method": "r²SCAN", "program": "dft", "energy_above_hull_meV_per_atom": 32, "magnetic_order": "none"}, "notes_on_the_results": {"notes": ["The free electrons' plasma energy is 2.79 eV (3.2 at 47° from c, 2.7 along b and 2.5 at 23° from a). The plasmon is given for light polarised in the direction in which the crystal conducts best. That polarisation's ε₁ first rises through zero at 2.66 eV, but with an ε₂ of 4.2 that is too damped to count as a plasmon. With such a loss a zero counts only if its width is under a fifth of its energy, and this one's width is 0.80 eV. The lowest zero that is sharp, or has little loss, is the plasmon at 8.64 eV.", "Up to 8 eV, the mean ε₂ of the transitions between bands has a local peak of 7.4 at 3.4 eV. For light polarised in the direction in which the crystal conducts best, the ε₂ of the transitions between bands is already over 1 at 0.3 eV, the lowest energy that is looked at, so no onset is given. A clear window, in which it stays under 1 just above the plasmon, is looked for only where the plasmon lies under 5 eV.", "At 633 nm, by axis, ε is −9.4 + 12i at 10° from c, −8.2 + 16i along b and −2.3 + 7.2i at 34° from a. Depending on the polarisation, the reflectance runs from 45 to 65%, a contrast of 20 points.", "The absorption of a small sphere of it in water has no strong, clear peak between 0.5 and 5 eV, but rises to 106 μm² per μm³ by 5 eV. The sphere's plasmon needs ε₁ near −3.5 and a small ε₂.", "From 2.62 eV to 4.23 eV, ε₁ is negative for one polarisation and positive for another, and that is the widest of several such stretches. But to count as hyperbolic it has to be larger in size than ε₂ in both, and no such range is 0.05 eV wide. Within that stretch it comes nearest at 2.86 eV, where ε is −3.1 + 6.9i along b and 2.0 + 4.6i at 40° from a."]}, "run_times": {"this_property": ["r²SCAN single point with independent-particle optics (10 atoms, 240 k-points, 175 bands, k·p interpolation between the k-points): 50 s on 16 vCPUs (AMD EPYC)."]}}